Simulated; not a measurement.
{"fragment": "Ta((CH3)3CNH)(NH3)", "formula": "TaC4H13N2", "face": "ε-TaN(10-11)", "about": "Part of a network of reactions for the thermal atomic layer deposition of TaN on itself. The slab was cut from the crystal at rev-vdW-DF2's lattice (a = 5.210, c = 2.913 Å), and is 9.2 Å thick, with its lowest 58% of atoms held and N outermost. In rev-vdW-DF2 it had the lowest surface energy of 12 endings with the film's own formula, of 4 low-index faces that aren't polar, each in its smallest cell. In rev-vdW-DF2's tests of this slab with Cl, CO and an adatom, a finer k-mesh than the energies' moved an energy of adsorption by up to 0.02 eV (0.7%), a wider cell (where the site was the same) by 0.006 eV (0.3%), and more held layers by 0.03 eV (1.1%), where the percentages are of those energies' mean size. Vibrations are taken on a rigid slab, so by the reduced mass the stretch of a bond to one of its N, other than H's, can be a quarter or more too low. The film is taken to be this form of the crystal, though it may grow in another, or be amorphous.", "method": "Plane-wave PAW DFT. rev-vdW-DF2 made the structures and vibrations, from starts that learned potentials proposed, and r²SCAN+rVV10, optB88-vdW and RPBE are single points on those structures. optB88-vdW is close kin to rev-vdW-DF2, so their agreement shows little, and RPBE has no dispersion, so it binds large fragments too weakly. A star marks what is adsorbed. Each fragment is alone in its cell on a clean face, where a film that grows is crowded and rough. Energies are electronic, with no zero-point energy unless they say so. The slab is Ta48N48, with its lowest 56 atoms held, in a cell of 1.12 nm² by 27.5 Å, with a dipole correction. Its k-mesh is 2×2 shifted for structures and 3×3 shifted for energies, which are extrapolated from a Gaussian smearing of 0.2 eV. Each energy had a search for lower electronic states. rev-vdW-DF2's also tested for a magnet, and the other methods have spin only where it found one. Free molecules and solids were relaxed in rev-vdW-DF2 too, in cells and meshes of their own, and each method has one cutoff for them and the slab. Atoms count as bonded within 1.22 times the sum of their covalent radii plus 0.1 Å, and hollows of different stacking aren't told apart. Wavenumbers are with the slab held still, so by the reduced mass the stretch of a bond to one of its atoms is too low, by up to about half where that atom is much the lighter.", "search": "The learned potential PET-MAD relaxed 112 starts, which were made by docking it at random sites. It then tried 96 changes to the lowest. Another learned potential relaxed 144 more starts. DFT relaxed 5 of the proposed structures.", "known_errors": ["Against 9 binding energies of H, O and small molecules on Ru, Rh and Ir, derived from measurements, the mean absolute error was 0.33 eV (29% of the mean size) in rev-vdW-DF2, 0.49 (43%) in r²SCAN+rVV10, 0.33 (29%) in optB88-vdW and 0.29 (25%) in RPBE. In rev-vdW-DF2, all of them were too strong. RPBE's error is mostly that of NH₃ and two alkanes, which it binds too weakly or not at all. In rev-vdW-DF2, 7 differences between them of over 0.2 eV (0.61 on average) were 25% off, and 100% had the right sign. So rev-vdW-DF2 missed our pass mark (0.2 eV and 25%, with differences under 50% off and 85% right in sign). Trends between faces are barely tested. No measured case had a halogen, a precursor or a large ligand, or was on Mo or a compound.", "In all 26 whole reactions that were checked against tabulated enthalpies (of metal halides, carbonyls and RuO₄), all four methods put the way from the gaseous precursor to the film too far uphill, by a mean 1.6 to 1.9 eV a molecule (47% to 57% of the mean size). Their spread doesn't show this error, and how it's shared among the steps is unknown.", "A random 75 early fragments were searched again, about three times as hard and from another seed. In rev-vdW-DF2 that found a state over 0.1 eV lower (3% of a mean formation energy) in 6 of them, by at most 0.8 eV. The larger ones among them had had about 50 to 65 starts on PET-MAD, where later ones have 112."], "first_starts_that_became_something_else_on_PET-MAD": {"Ta((CH3)3CNH)* + NH3*": 2, "Ta(NH3)* + (CH3)3CNH*": 2, "Ta((CH3)3CN)(NH3)* + H*": 1}, "formation_energy_eV": {"reaction": "Ta(solid) + 4 CH4(g) + 2 NH3(g) → Ta((CH3)3CNH)(NH3)* + 4.5 H2(g)", "rev-vdW-DF2": 0.4, "r²SCAN+rVV10": 0.51, "optB88-vdW": 0.24, "RPBE": 2.77, "range": "2.53 eV, 258% of their mean size (0.27 eV without RPBE)", "signs": "agree"}, "in_rev-vdW-DF2": {"bonded": "Ta to 2 N and 4 Ta; H to 1 Ta; N to 1 Ta", "bonds_to_the_slab_Å": {"Ta1–N(s)": [2.01, 2.12], "Ta1–Ta(s)": [2.81, 2.85, 3.14, 3.23], "H5–Ta(s)": [2.23], "N15–Ta(s)": [2.54]}, "own_bonds_Å": {"C2–C6": 1.55, "C6–C7": 1.53, "C6–C11": 1.54, "Ta1–N15": 2.09, "C6–N15": 1.5, "Ta1–N17": 2.31}, "bader_charge_e": 0.78, "bader_charges_e": {"Ta1": 1.39, "C2": -0.07, "C6": 0.35, "C7": 0.01, "C11": 0.02, "N15": -1.23, "N17": -1.11}, "work_function_eV": {"clean": 4.28, "with_it": 2.72}, "d_band_centre_of_the_bonded_atoms_when_clean_eV": 0.92, "largest_move_of_a_slab_atom_Å": 0.2, "wavenumbers_cm-1": "66 69 73 93 96 104 120 130 148 188 193 238 256 287 314 345 356 389 458 492 502 546 572 724 760 872 889 921 963 1006 1037 1150 1155 1178 1191 1287 1343 1351 1368 1402 1425 1428 1441 1446 1463 1565 1587 2518 2923 2927 2953 2988 2995 3001 3010 3015 3254 3288 3382 3432", "poses_and_their_eV_above_it_on_the_structures_mesh": [["Ta to 2 N and 4 Ta; H to 1 Ta; N to 1 Ta", 0.0], ["Ta to 2 N and 4 Ta; N to 1 Ta", 0.18], ["Ta to 2 N and 4 Ta", 0.2], ["Ta to 2 N and 4 Ta; N to 1 Ta", 0.21]], "structure_Å": "Ta1 0.00 0.00 0.96; C2 1.52 4.09 2.05; H3 0.65 4.65 1.68; H4 2.06 4.68 2.81; H5 2.27 3.83 1.23; C6 1.09 2.71 2.62; C7 2.33 1.91 2.99; H8 2.06 0.95 3.46; H9 2.94 1.68 2.10; H10 2.95 2.47 3.70; C11 0.24 2.97 3.88; H12 -0.10 2.02 4.31; H13 0.83 3.50 4.65; H14 -0.64 3.58 3.64; N15 0.22 1.96 1.66; H16 -0.71 2.41 1.71; N17 0.24 -1.37 2.80; H18 -0.49 -2.09 2.81; H19 1.13 -1.85 2.56; H20 0.33 -0.98 3.74; Ta(s) -1.71 0.02 -1.28; Ta(s) 0.24 2.59 -0.80; Ta(s) 0.28 -2.65 -0.87; N(s) 0.36 0.52 -0.95; Ta(s) 2.44 -0.09 -0.50; N(s) -1.20 -1.55 0.16; Ta(s) 2.48 5.17 -0.54"}, "run_times": ["a search for a fragment's poses with the learned potential PET-MAD (116 atoms): 1,375 s on 16 vCPUs (Intel Xeon).", "relaxations with a learned potential, and not DFT (116 atoms): 51 s on one shared H100.", "rev-vdW-DF2 relaxation of a slab, 6 runs (96 to 116 atoms): 72 to 1,532 s each on 16 vCPUs (AMD EPYC, Intel Xeon).", "rev-vdW-DF2 single point on a slab, with a search for lower electronic states, 3 runs (96 to 116 atoms): 88 to 1,255 s each on 16 vCPUs (AMD EPYC, Intel Xeon).", "r²SCAN+rVV10 single point on a slab, with a search for lower electronic states, 2 runs (96 to 116 atoms): 280 to 287 s each on 16 vCPUs (AMD EPYC).", "optB88-vdW single point on a slab, with a search for lower electronic states, 2 runs (96 to 116 atoms): 127 to 347 s each on 16 vCPUs (Intel Xeon).", "RPBE single point on a slab, with a search for lower electronic states, 2 runs (96 to 116 atoms): 103 to 310 s each on 16 vCPUs (Intel Xeon).", "rev-vdW-DF2 force constants of an adsorbate by finite differences in the DFT code, 4 runs (116 atoms): 827 to 2,011 s each on 16 vCPUs (AMD EPYC, Intel Xeon)."]}